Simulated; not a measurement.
{"formula": "Mg3Pd2Hg3", "space_group": "P-62m", "property": "electric field gradients and quadrupole couplings", "method": {"name": "r²SCAN", "program": "our DFT code", "known_error": "These runs use's own PAW data, which differ from the ground state's."}, "notes": ["The gradients are for atoms at rest. Vzz is the tensor's principal value of largest size. A coupling is the size of eQVzz/h, for the isotope's tabulated quadrupole moment Q (Stone, IAEA, INDC(NDS)-0833, 2021).", "Spin–orbit coupling is left out, which can move the gradients at and beside Hg. In our tests it moved some heavy elements' by next to nothing, and Bi's in Bi₂Se₃ by over half.", "We haven't compared a gradient at Hg with measurement, so the known error doesn't cover it."], "caution": "Some of these results are doubtful; see the notes after them.", "structure": {"cell": {"a": 7.341, "c": 3.212}, "sites": [["Mg", "3f", 0.4142, 0, 0], ["Pd", "2d", "1/3", "2/3", 0.5], ["Hg", "3g", 0.7636, 0, 0.5]], "relaxed_in": "r²SCAN", "starting_structure": "a calculated one from the Alexandria database"}, "values": {"sites": {"Mg": {"Vzz_1e21_V_per_m2": 1.69, "asymmetry": 0.73, "isotope": "25Mg", "quadrupole_coupling_size_MHz": 8.13, "highest_NQR_line_MHz": 2.25}, "Pd": {"Vzz_1e21_V_per_m2": -1.05, "asymmetry": 0.0, "isotope": "105Pd", "quadrupole_coupling_size_MHz": 16.7, "highest_NQR_line_MHz": 5.01}, "Hg": {"Vzz_1e21_V_per_m2": 25.7, "asymmetry": 0.33, "Vzz_axis": "along c (towards a neighbouring Hg)", "isotope": "201Hg", "quadrupole_coupling_size_MHz": 240, "highest_NQR_line_MHz": 122}}}, "ground_state": {"method": "r²SCAN", "program": "our DFT code", "energy_above_hull_meV_per_atom": 0, "magnetic_order": "none"}, "notes_on_the_results": {"notes": ["The gradient at Pd is what is left of large parts that cancel. In our repeats of gradients over 0.3 × 10²¹ V/m² that passed our other checks, our DFT code's and VASP's sizes differed by over a quarter at 3 of 36 sites of Pd.", "At Mg and Pd, a coarser mesh of k-points may change the gradient by up to a quarter, or by 0.04 × 10²¹ V/m² where it is small."]}, "run_times": {"this_property": ["Our DFT code, r²SCAN single point with electric field gradients (8 atoms, 3,025 k-points): 3.6 min on 4 vCPUs (Intel Xeon).", "Our DFT code, r²SCAN single point with electric field gradients on a coarser k-mesh as a check (8 atoms, 1,620 k-points): 81 s on 4 vCPUs (Intel Xeon).", "Together these used 20 vCPU-minutes."]}}